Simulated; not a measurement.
{"formula": "NaBaFeCmO6", "space_group": "F-43m", "property": "magnetic ground state among collinear orders", "method": {"name": "r²SCAN+U (U = 2.5 eV on Fe)", "program": "dft", "known_error": "On oxides and halides with a U in our tests, it told rightly whether a magnet has a net moment or is an antiferromagnet in 158 of 184, missed measured ordered moments by 0.3 μB on average, and gave an order to 10 of 11 that really have none."}, "notes": ["The moments are spins alone, and a site's is that within a sphere whose radius is about 0.4 of its atom's shortest bond.", "The values with spin–orbit coupling rest on a further run, with no atom moved and the spins started along c. All the others leave it out.", "The polarisation is averaged over about 0.1 eV.", "Nearly all the compounds of Cm from which the hull is built are copies of like elements' compounds, so a missing competing phase is likelier than usual.", "The fillings of the 5f orbitals in these states weren't compared, so some of the difference between them may not be a coupling of the spins.", "The ground state's two gaps alone don't show whether spin–orbit coupling has inverted the bands."], "caution": "Some of these results are doubtful; see the notes after them.", "structure": {"cell": {"a": 8.122}, "sites": [["Na", "4a", 0, 0, 0], ["Ba", "4b", 0.5, 0.5, 0.5], ["Fe", "4c", 0.25, 0.25, 0.25], ["Cm", "4d", 0.75, 0.75, 0.75], ["O", "24g", 0.0085, 0.25, 0.25]], "relaxed_in": "r²SCAN+U (U = 2.5 eV on Fe)", "starting_structure": "a guess, made by putting other elements into another crystal's structure, with its cell estimated from like compounds, by learned potentials and a fit to DFT's volumes"}, "values": {"magnetic_order": "ferromagnetic", "kind_of_order_is_decided_in_this_method": true, "net_moment_μB_per_formula_unit": 9.0, "magnetisation_T": 0.78, "site_moments_μB": {"Fe": 3.66, "Cm": 4.88, "O": -0.07}, "spin_polarisation_at_fermi_level_percent": 100, "whole_band_gap_of_the_insulating_spin_eV": 2.39, "with_spin_orbit": {"sizes_of_spin_moments_μB": {"Fe": 3.68, "Cm": 4.6}, "net_spin_moment_μB_per_formula_unit": 8.85}, "without_it_on_the_same_k_points": {"sizes_of_spin_moments_μB": {"Fe": 3.66, "Cm": 4.88}, "net_spin_moment_μB_per_formula_unit": 9.0}, "list_of_orders": [{"order": "parallel spins", "energy_meV_per_magnetic_atom": 0}, {"order": "spins opposed in 1/6 of the Cm–Fe pairs at 4.06 Å", "energy_meV_per_magnetic_atom": 67}, {"order": "spins opposed in 1/3 of the Cm–Fe pairs at 4.06 Å", "energy_meV_per_magnetic_atom": 150}, {"order": "spins opposed in half of the Cm–Fe pairs at 4.06 Å", "energy_meV_per_magnetic_atom": 216}, {"order": "Cm opposed to Fe (spins opposed in all of the Cm–Fe pairs at 4.06 Å)", "energy_meV_per_magnetic_atom": 573}]}, "ground_state": {"method": "r²SCAN+U", "program": "dft", "energy_above_hull_meV_per_atom": 91}, "notes_on_the_results": {"notes": ["By their coarse meshes of k-points, the list's energies can be several meV off.", "The pairs that O bridges at over 140° are Cm–O–Fe at 4.06 Å (180°).", "This is the lowest state found from seven collinear starts. The list's distances and energies, per Fe or Cm atom, are from rougher runs with fewer k-points, on the structure relaxed from parallel spins. With the two compared states relaxed and with the full k-points, the best other state of short period (spins opposed in 1/3 of the pairs at 4.06 Å) lies 146 meV per Fe or Cm atom higher. An order that turns over less often, as with two layers up and two down, or unevenly, as with one spin in four, lies closer to parallel spins, at +65 meV per Fe or Cm atom with the full k-points, but isn't counted as the best other state. The list leaves out further states, from +360 up.", "The Fe ions lie on a symmetry axis and, by a rough count from the net moment, may have their d level partly filled, and no run started from a Jahn–Teller distortion that alternates from ion to ion. So r²SCAN+U could have missed a gap that needs such a distortion, or an order of the orbitals or charges.", "The electrons with a U may settle in several states, and this is the lowest that a search found in this cell.", "It is a half-metal, with its gap in the minority spin.", "The crystal comes out as a metal with its U, which suits insulators: a U favours moments, and an order of charges or orbitals that would open a gap can be missed."]}}